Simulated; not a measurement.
{"formula": "AgPS", "space_group": "Pnma", "property": "Seebeck coefficient against doping and temperature", "of": {"carriers": "electrons"}, "method": {"name": "Boltzmann equation at a constant relaxation time, on HSE06's bands with spin–orbit coupling, as our own script fitted them to its levels and r²SCAN's", "program": "The DFT code and BoltzTraP2 26.3.1", "known_error": "In our tests on 16 doped crystals with gaps under 1 eV in r²SCAN, it missed 66 measured coefficients by 20 μV/K in the median, and nine in ten by under 70. Our checks add no k-points between the lines that a note describes, so a value can occasionally be off by several times what they show, above all where many bands cross near an edge, as in a supercell."}, "notes": ["Each mass is that of one parabolic band with as many electrons and the same conductivity or Seebeck coefficient. Those are of the electrons alone, and count the undoped crystal's own among them.", "While one sign of carrier conducts, the coefficient depends on how the relaxation time changes with energy, and not on its length. The second set of values has scattering in proportion to the density of states, which in doped crystals missed measurements by more, nearly always falling short, and sometimes had the wrong sign.", "The highest power factor is sought among the dopings of 10¹⁷ to 10²¹ per cm³ that give the coefficient the carriers' own sign, and leave the Fermi level within 0.5 eV of the gap.", "Doping only moves the Fermi level in the static crystal's bands, which is crude at 10²¹ per cm³. Phonon drag and polarons are left out, and whether the crystal can be so doped or so heated isn't calculated.", "The remaining notes are on the crystal's structure and ground state.", "r²SCAN puts Cu's and Ag's filled d levels too high, so such a compound's gap is typically 0.6 to 1.1 eV too narrow, and can close."], "caution": "Some of these results are doubtful; see the notes after them.", "values": {"net_doping_per_cm3": [1e+18, 1e+19, 1e+20, 1e+21], "seebeck_coefficient_microvolt_per_K": {"300 K": [-576, -377, -182, -41], "600 K": [-644, -446, -250, -70], "900 K": [-487, -480, -285, -91]}, "seebeck_coefficient_with_scattering_by_density_of_states_microvolt_per_K": {"300 K": [-563, -365, -169, -49], "600 K": [-631, -435, -239, -89], "900 K": [-218, -474, -288, -115]}, "seebeck_coefficient_by_axis_microvolt_per_K": {"a": {"300 K": [null, null, null, null], "600 K": [null, null, null, null], "900 K": [318, null, null, null]}, "b": {"300 K": [-577, -379, -184, -42], "600 K": [-647, -449, -252, -72], "900 K": [-524, -483, -288, -92]}, "c": {"300 K": [-560, -361, -164, 2], "600 K": [-608, -411, -211, -14], "900 K": [-197, -427, -236, -32]}}, "conductivity_over_relaxation_time_1e18_per_ohm_m_s": {"300 K": [0.064, 0.64, 6.4, 62], "600 K": [0.063, 0.63, 6.3, 62], "900 K": [0.087, 0.63, 6.2, 61]}, "conductivity_over_relaxation_time_by_axis_1e18_per_ohm_m_s": {"a": {"300 K": [null, null, null, null], "600 K": [null, null, null, null], "900 K": [0.0058, null, null, null]}, "b": {"300 K": [0.18, 1.8, 18, 180], "600 K": [0.18, 1.8, 18, 180], "900 K": [0.24, 1.8, 18, 180]}, "c": {"300 K": [0.012, 0.12, 1.2, 5.2], "600 K": [0.0099, 0.098, 0.93, 4.8], "900 K": [0.014, 0.08, 0.76, 4.3]}}, "undoped_seebeck_coefficient_microvolt_per_K": {"600 K": -88, "900 K": -102}, "undoped_seebeck_coefficient_with_scattering_by_density_of_states_microvolt_per_K": {"600 K": 476, "900 K": 244}, "undoped_seebeck_coefficient_by_axis_microvolt_per_K": {"a": {"600 K": 733, "900 K": 552}, "b": {"600 K": -196, "900 K": -186}, "c": {"600 K": 345, "900 K": 274}}, "undoped_conductivity_over_relaxation_time_1e18_per_ohm_m_s": {"600 K": 0.002, "900 K": 0.058}, "undoped_conductivity_over_relaxation_time_by_axis_1e18_per_ohm_m_s": {"a": {"600 K": 0.00037, "900 K": 0.011}, "b": {"600 K": 0.005, "900 K": 0.15}, "c": {"600 K": 0.00055, "900 K": 0.015}}, "undoped_carriers_of_each_sign_per_cm3": {"600 K": 1.6e+16, "900 K": 5e+17}, "fermi_level_above_the_conduction_band_bottom_eV": {"300 K": [-0.12, -0.06, 0.02, 0.21], "600 K": [-0.28, -0.16, -0.03, 0.21], "900 K": [-0.44, -0.27, -0.08, 0.2]}, "conductivity_mass_in_electron_masses": {"300 K": [0.44, 0.44, 0.44, 0.45], "600 K": [0.44, 0.44, 0.45, 0.46], "900 K": [0.45, 0.45, 0.45, 0.46]}, "seebeck_mass_in_electron_masses": {"300 K": [1.9, 1.9, 1.8, 1.4], "600 K": [1.6, 1.6, 1.6, 1.2], "900 K": [1.4, 1.4, 1.4, 1.1]}, "highest_power_factor_over_relaxation_time_1e10_W_per_m_K2_s": {"300 K": 21, "600 K": 48, "900 K": 70}, "doping_at_that_power_factor_per_cm3": {"300 K": 1e+20, "600 K": 3e+20, "900 K": 4e+20}, "seebeck_coefficient_at_that_power_factor_microvolt_per_K": {"300 K": -160, "600 K": -159, "900 K": -168}, "gap_of_these_bands_eV": 0.89}, "structure": {"cell": {"a": 11.992, "b": 3.541, "c": 5.878}, "sites": [["Ag", "4c", 0.1468, 0.25, 0.0913], ["P", "4c", 0.0013, 0.25, 0.3739], ["S", "4c", 0.3428, 0.25, 0.2666]], "relaxed_in": "r²SCAN", "starting_structure": "a calculated one from the Alexandria database"}, "ground_state": {"method": "r²SCAN", "program": "dft", "energy_above_hull_meV_per_atom": 35, "magnetic_order": "none"}, "notes_on_the_results": {"notes": ["The bands are r²SCAN's, corrected by a fit to HSE06's own levels at 38 k-points. Near the edges the fit misses a point that is left out of it by about 2 meV, on average.", "The bands have a gap of 0.89 eV, against a gap of 0.36 eV in r²SCAN with spin–orbit coupling. HSE06 was made self-consistent on a thin k-mesh, which can widen a narrow gap by about 0.05 eV.", "Within 0.3 eV of their bottom, the conduction bands have minima at the zone-boundary point k = (0.5, 0, 0.5) (one valley, shared by 2 bands). Here k is in the reciprocal axes of the conventional cell. Valleys with a barrier of under 15 meV between them count as one. Where two bands cross, the interpolation can make the crossing look like a valley.", "The sums count the calculated bands' states within 1.2 eV of the band edges, with BoltzTraP2's limit on the Fermi function's argument (fd._FD_XMAX) set to 60. For the second set, our script finds the mean squared velocity at each energy in bins of 0.005 meV, on up to eight randomly shifted k-meshes.", "BoltzTraP2 interpolated the bands from 1,036 k-points that symmetry leaves distinct, and misses further points near the edges by about 1 meV. The crystal's lattice planes lie up to 12.0 Å apart, so each k-point near a band edge was put on a line of 16 across the zone, at right angles to those planes. As a check, the sums were repeated with lines of half as many, and with a Fourier series that is smoother from one line to the next, each time with other random shifts. That changes the given tables of Seebeck coefficients and conductivities by 5% or less, with a coefficient's size taken as at least 86 μV/K and at most 500. Any that it changes by over 5%, or doesn't give, is null, as is an axis's coefficient wherever its conductivity is. So is any mass or power factor that rests on one, or itself changes by over 10%, or whose best doping isn't settled. The values along an axis are null wherever it conducts under 2% as well as the best, since the fit's errors of a few meV can exceed the bands' own dispersion along it.", "The undoped crystal's own electrons and holes change the coefficient by 10 μV/K or more up to 10¹⁸ per cm³ at 900 K, and the second set's often at heavier doping and lower temperature too. Those values hang on the gap, and on giving electrons and holes the same relaxation time.", "The undoped values hang on the gap, and the coefficient above all on the assumption that electrons and holes have the same relaxation time. At 600 and 900 K the two sets disagree even in its sign, so the bands alone don't settle it. At 600 K they hold only for a perfect crystal, since a real one's defects can outnumber so few carriers. At 300 K so few carriers cross the gap that they aren't given.", "The values without an axis are for grains of all orientations side by side. It can conduct under 5% as well along a and along c as it does at best, so the coefficient there is of little use, and a few carriers of the other sign can set it."]}, "run_times": {"this_property": ["r²SCAN+SOC single point with band energies, 14 runs (12 atoms, 80 k-points): from 12 s (bands at 8 k-points) to 59 s (bands at 103 k-points) on 16 vCPUs, summing to 8.0 min.", "Gaussian-process model of a hybrid's correction to the bands, 3 runs: 2 to 3 s each on 4 vCPUs, summing to 7 s.", "HSE06+SOC single point with band energies, 2 runs (12 atoms, 18 k-points, light settings): 1.8 min (bands at 12 k-points) and 5.0 min (bands at 18 k-points) on 16 vCPUs.", "BoltzTraP2, band interpolation and Boltzmann transport, 3 runs (12 atoms, 8 bands): from 24 s (745 irreducible k-points) to 32 s (1,036 irreducible k-points) on 4 vCPUs (AMD EPYC), summing to 86 s.", "BoltzTraP2, band interpolation and search for valleys (12 atoms, 8 bands, 531 irreducible k-points): 12 s on 4 vCPUs (AMD EPYC).", "Together these used 4.1 vCPU-hours."]}}